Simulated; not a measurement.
{"formula": "Y6AuS5", "space_group": "C2/m", "property": "surface energy and work function", "of": {"face": "(1 0 -1)", "termination": "Y6AuS5, with Y6AuS5 at 2.80 Å beneath it as cut"}, "method": {"name": "r²SCAN on a slab", "program": "dft", "known_error": "In our r²SCAN tests, work functions were 0.2 eV too low on average and up to 0.7 (37 faces of 16 crystals), and five elements' mean surface energies within 21% of measurement; compounds' are untested."}, "notes": ["The surface stress is rough: in our test on one face of a metal, it went from 0.8 to 1.9 N/m with the mesh and the thickness.", "The cut breaks 10.6 Y–S (2.77 to 2.81 Å) and 2.1 Y–Au (2.83 Å) bonds per nm², for the two new faces together.", "The slab is bare and stoichiometric. A learned potential (PET-OMat) chose its cut and starting positions, from which r²SCAN relaxed it. A reconstruction may have been missed, and no other thickness was tried.", "The values leave out spin–orbit coupling."], "structure": {"cell": {"a": 6.866, "b": 11.893, "c": 6.857, "beta": 109.41}, "sites": [["Y", "4i", 0.2534, 0, 0.7479], ["Y", "8j", 0.2484, 0.3311, 0.7494], ["Au", "2a", 0, 0, 0], ["S", "2d", 0, 0.5, 0.5], ["S", "4g", 0, 0.3343, 0], ["S", "4h", 0, 0.1683, 0.5]], "relaxed_in": "r²SCAN", "starting_structure": "a calculated one from the Alexandria database", "slab": {"atoms": 48, "thickness_A": 11.2, "surface_cell": {"a": 7.93, "b": 11.89, "gamma": 90.0}}}, "values": {"surface_energy_J_per_m2": 0.79, "work_function_eV": 2.68, "tensile_surface_stress_averaged_over_directions_N_per_m": 1.7, "outer_atoms_move_out_from_slab_middle_A": {"Y": -0.14, "S": 0.1, "Au": 0.11}}, "ground_state": {"method": "r²SCAN", "program": "dft", "energy_above_hull_meV_per_atom": 0, "magnetic_order": "none"}, "run_times": {"this_property": ["The learned potential PET-OMat, first guess at the structure, which DFT may not use (12 atoms): 6 s on 4 vCPUs (AMD EPYC).", "The learned potential PET-OMat, screening and relaxations of candidate slabs, 3 runs (at most 112 atoms): from 29 s (1 face) to 3.0 min (17 faces) on 16 vCPUs (AMD EPYC), summing to 4.2 min.", "r²SCAN relaxation in a fixed cell, 5 runs (cell with vacuum): from 43 s (24 atoms, 36 k-points, 4 steps) to 3.6 min (48 atoms, 24 k-points, 5 steps) on 16 vCPUs (Intel Xeon), summing to 12 min.", "r²SCAN single point, 10 runs: from 18 s (12 atoms, 840 k-points) to 2.8 min (48 atoms, 40 k-points, cell with vacuum) on 16 vCPUs, summing to 12 min.", "Together these used 7.4 vCPU-hours.", "These runs were for 5 cuts of its faces together."]}}